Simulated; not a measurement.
{"formula": "Nb5Cu", "space_group": "P4/mmm", "property": "plasma frequency and Fermi velocity", "method": {"name": "r²SCAN", "program": "The DFT code and BoltzTraP2 26.3.1", "known_error": "In our tests on 28 metals, its plasma frequencies missed the measured ones by 13% in the median and were mostly too high, most of all in the magnets Fe and FeSn, at 1.7 and 2.6 times the measured."}, "notes": ["BoltzTraP2 interpolated the bands from 480 irreducible k-points. The sums over the Fermi surface are at 300 K, without spin–orbit coupling. The plasma frequency is Drude's, unscreened. All electrons are taken to have one mean free path λ, which isn't calculated. Correlations that make electrons heavier are left out."], "structure": {"cell": {"a": 3.329, "c": 9.186}, "sites": [["Nb", "1a", 0, 0, 0], ["Nb", "2g", 0, 0, 0.3472], ["Nb", "2h", 0.5, 0.5, 0.1773], ["Cu", "1d", 0.5, 0.5, 0.5]], "relaxed_in": "r²SCAN", "starting_structure": "a calculated one from the Alexandria database"}, "values": {"plasma_frequency_eV": 5.88, "rms_fermi_velocity_1e5_m_per_s": 4.76, "resistivity_times_mean_free_path_1e-16_ohm_m2": 7.28, "lowest_plasma_frequency_eV": 4.63, "highest_plasma_frequency_eV": 6.42, "resistivity_times_mean_free_path_along_best_axis_1e-16_ohm_m2": 6.02, "resistivity_times_mean_free_path_along_worst_axis_1e-16_ohm_m2": 12.5}, "ground_state": {"method": "r²SCAN", "program": "dft", "energy_above_hull_meV_per_atom": 50, "magnetic_order": "none"}, "notes_on_the_results": {"notes": ["The plasma frequency is 6.42 eV in the ab plane and 4.63 along c, with a root mean square of 5.88. On their own k-mesh, these sums have 0.99 states per eV and atom at the Fermi level.", "The resistivity times λ is 6.02 × 10⁻¹⁶ Ω m² in the ab plane and 12.5 along c, with a harmonic mean of 7.28."]}, "run_times": {"this_property": ["r²SCAN single point with band energies, 4 runs (6 atoms, 432 k-points): from 12 s (bands at 84 k-points) to 21 s (bands at 320 k-points) on 4 vCPUs (AMD EPYC), summing to 70 s.", "r²SCAN single point with band energies (6 atoms, 432 k-points, bands at 480 k-points): 10 s on 16 vCPUs (AMD EPYC).", "BoltzTraP2, band interpolation and Boltzmann transport, 3 runs (6 atoms, 7 bands): from 7 s (84 irreducible k-points) to 12 s (480 irreducible k-points) on 4 vCPUs (AMD EPYC), summing to 27 s.", "Together these used 9.1 vCPU-minutes."]}}